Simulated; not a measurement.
{"formula": "LiSr3MoO6", "space_group": "C2/c", "property": "relaxed structure and formation energy", "method": {"name": "r²SCAN+U (U = 2.7 eV on Mo)", "program": "dft", "known_error": "On oxides and halides with a U in our tests, it missed measured formation enthalpies by 0.03 eV per atom and volumes by 1% on average. Its competing phases and elements may have used any of our builds. Put on one zero, their energies agreed within 0.13 meV per atom in nine of ten, but about one magnetic run in fifty ended in another state."}, "notes": ["A learned potential took the relaxation's first steps, and DFT finished it. No distortion of lower symmetry was looked for, except any that an order of spins or orbitals brings, so the crystal may be unstable against one.", "The hull is built from a list of measured and predicted phases of these elements, in the same method. Most of those were relaxed by a learned potential and then loosely by DFT, which in a few left the potential's cell as it was.", "The energies of the metals with a U, and of O₂, F₂ and Cl₂, each have a shift that is fitted to measured formation enthalpies.", "A label such as Sr1 counts that element's sites, in the structure's order.", "The formation energy is relative to bcc Li, fcc Sr (ferromagnetic in r²SCAN, unlike the real metal; the moments lower that metal by about 8 meV per Sr atom), Mo's fitted energy and O₂'s fitted energy.", "The gap in r²SCAN+U may be too narrow, but a U on Mo or W can also open a gap in a crystal that is really a metal.", "r²SCAN+U can choose the wrong magnetic order, or give one to a crystal that really has none.", "A U can give moments to a compound with one d electron that really has none, as it does the metal SrVO₃, and VO₂, whose ions really pair.", "With a U, an order of the d orbitals can distort a crystal far more than it really does."], "caution": "Some of these results are doubtful; see the notes after them.", "values": {"formation_energy_eV_per_atom": -2.747, "energy_above_hull_meV_per_atom": 0, "band_gap_eV": 1.1, "gap_is_direct": false, "least_direct_gap_eV": 1.14, "density_g_per_cm3": 5.04, "volume_Å3_per_atom": 13.84, "magnetic_order": "ferromagnetic", "kind_of_order_is_decided_in_this_method": true, "net_moment_μB_per_formula_unit": 1.0, "dimensions_of_bonding": 3, "is_polar": false, "nearest_neighbours_Å": {"Mo–O": 1.92, "Li–O": 2.22, "Sr–O": 2.46}, "neighbours": {"Li": "6 O (2 at 2.22, 2 at 2.24 and 2 at 2.38 Å) [distorted LiO₆ trigonal prism]", "Sr1 and Sr2": "8 O at 2.46 to 2.86 Å", "Mo": "6 O (2 at 1.92, 2 at 2.01 and 2 at 2.02 Å) [MoO₆ octahedron]", "O1, O2 and O3": "1 Mo at 1.92 to 2.02 Å, 1 Li at 2.22 to 2.38 Å and 4 Sr at 2.46 to 2.86 Å"}, "shortest_distances_of_other_pairs_Å": {"Li–Mo": 2.79, "Sr–Mo": 3.26, "Li–Sr": 3.37, "Sr–Sr": 3.57}, "lowest_mixture_of_other_formulas": [{"formula": "SrO", "space_group": "Fm-3m", "share_of_atoms": 0.288, "formation_energy_eV_per_atom": -3.05, "structure_is_from": "the Materials Project"}, {"formula": "Sr4Mo3O10", "space_group": "Pbca", "share_of_atoms": 0.258, "formation_energy_eV_per_atom": -2.695, "structure_is_by_analogy": true}, {"formula": "Sr3MoO6", "space_group": "P1", "share_of_atoms": 0.227, "formation_energy_eV_per_atom": -2.848, "structure_is_by_analogy": true}, {"formula": "Li4MoO5", "space_group": "C2/c", "share_of_atoms": 0.227, "formation_energy_eV_per_atom": -2.256, "structure_is_from": "OQMD"}], "energy_above_that_mixture_meV_per_atom": -15}, "structure": {"cell": {"a": 9.443, "b": 9.795, "c": 6.598, "beta": 93.95}, "sites": [["Li", "4e", 0, 0.7389, 0.25], ["Sr", "4e", 0, 0.3945, 0.25], ["Sr", "8f", 0.1748, 0.0699, 0.3941], ["Mo", "4c", 0.25, 0.25, 0], ["O", "8f", 0.0654, 0.1526, 0.0398], ["O", "8f", 0.1363, 0.4164, 0.9124], ["O", "8f", 0.2388, 0.1889, 0.7237]], "relaxed_in": "r²SCAN+U (U = 2.7 eV on Mo)", "before_relaxation": {"source": "a guess, made by putting other elements into another crystal's structure, and relaxing or resizing it with learned potentials", "space_group": "R-3c", "cell": {"a": 9.692, "c": 11.085}, "sites": [["Li", "6a", 0, 0, 0.25], ["Sr", "18e", 0.3578, 0, 0.25], ["Mo", "6b", 0, 0, 0], ["O", "36f", 0.0206, 0.1731, 0.3951]]}}, "notes_on_the_results": {"notes": ["The crystal's relaxation began in space group R-3c with 22 atoms in the primitive cell, and didn't keep that symmetry.", "Through its 6 O, Li shares faces with 2 Mo, edges with 9 Sr, and corners with 6 Sr. Through its 8 O, each Sr shares faces with 4 Sr and 2 Mo, edges with 3 Li and 4 Sr, and corners with 2 Li, 4 Sr and 2 Mo. Through its 6 O, Mo shares faces with 2 Li and 6 Sr, and corners with 6 Sr.", "The Li₄MoO₅ in the mixture lies 11 meV per atom below a measured form, which is in space group P-1 (COD 1535531).", "No other structure of this formula was found to lie lower.", "Occupations of the d shells' natural orbitals, out of 1 for each spin, with U = 2.7 eV on Mo: Mo, majority 0.97, 0.41, 0.38, 0.35, 0.34 and minority 0.39, 0.38, 0.30 × 2, 0.25.", "The electrons with a U may settle in several states, and this is the lowest that a search found in this cell. The orbitals with a U have less symmetry than the starting structure, and the atoms were free to follow.", "The band gap is indirect, from a point near k = (1, 0, −0.4) to the zone-boundary point k = (0, 1, 0). Both edges of the gap belong to the majority spin. The least direct gap within one spin lies at the zone-boundary point k = (0, 1, 0). Here k is in the reciprocal axes of the conventional cell."]}, "run_times": {"relaxation_and_ground_state": ["The learned potential PET-MAD, first guess at the structure, which DFT may not use (22 atoms): 28 s on 4 vCPUs (AMD EPYC).", "r²SCAN+U single point (22 atoms, 32 k-points, spin-polarised): 44 s on 4 vCPUs (Intel Xeon).", "r²SCAN+U search for the lowest filling of the orbitals, 3 runs (22 atoms, spin-polarised, light settings): from 30 s (12 k-points) to 7.7 min (3×3×3 k-mesh) on 4 vCPUs (Intel Xeon), summing to 13 min.", "r²SCAN+U single point, 12 runs (22 atoms): from 13 s to 71 s (both of those: 32 k-points, spin-polarised) on 4 vCPUs (Intel Xeon), summing to 6.3 min.", "r²SCAN+U single point, 11 runs (spin-polarised): from 8 s (22 atoms, 32 k-points, light settings) to 2.9 min (88 atoms, 32 k-points) on 16 vCPUs, summing to 7.8 min.", "r²SCAN+U relaxation, 3 runs (spin-polarised): from 33 s (22 atoms, 75 k-points, 13 steps) to 81 s (22 atoms, 80 k-points, 12 steps) on 16 vCPUs (AMD EPYC), summing to 2.9 min.", "r²SCAN+U single point with band energies, 2 runs (22 atoms, 128 k-points, spin-polarised): 19 s (bands at 75 k-points) and 19 s (bands at 15 k-points) on 16 vCPUs.", "Together these used 4.4 vCPU-hours."]}}